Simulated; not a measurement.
{"material": "amorphous SiO₂/largely crystalline HfO₂ with an oxide layer of 50% La and 50% Tm", "family": "dipole layers between amorphous silica and largely crystalline hafnia", "design": {"dopant": "La", "codopant": "Tm", "share": 50}, "added_cations_1e14_per_cm2": {"La": 3.63, "Tm": 3.63}, "method": "Learned potentials made this structure. NEP89 quenched the two films, and PET-MAD relaxed them, and then, with every mass set to 25 u, melted the middle of the stack at 5000 K, held it at 3200 K for 4.5 ps, cooled it to 1400 K in 9 ps and then to 100 K, and relaxed it. r²SCAN in our DFT code at 500 eV (PAW, Γ point, dipole correction) then relaxed it for up to 12 steps, towards 0.12 eV/Å. Atoms tagged 0 stayed where the potentials put them, and those tagged 2 moved as one body. The undoped stacks' and crystalline oxides' values were calculated beforehand in our DFT code, with the same PAW files. A threshold shift is the vacuum step of a blank, which is the same stack with a layer of HfO₂, less this stack's. The learned potential is poor for open 4f shells, so it melted Lu in place of Tm, and only the DFT relaxation tells the two apart. There Tm is trivalent, with its 4f electrons held in the core, so their levels are left out of the gap.", "check_against_measurements": "This method missed its check: for six elements, differences between mean shifts were 0.32 V off, where 0.25 was allowed and predicting no change gives 0.44. That supports a large change's direction, and not its size. The other quantities are unchecked. No measured shift was compared for Tm.", "limits": "There is no silicon channel, gate metal or fixed charge, and the layer was put at the interface by hand. The potentials have no explicit long-range electrostatics. PET-MAD's energies favour large dipoles more than r²SCAN's do, so it probably exaggerates differences between layers. The slab's free faces can set its gap. The melt's height is fixed by an assumed volume for each oxide, which the added thickness mostly repeats.", "note": "This is one small glass. Its step scatters from glass to glass by 0.6 to 1.2 V, depending on the layer, so only the mean of many is a prediction. A state's shares are as our DFT code divides it among the atoms, and another division would give other shares.", "caution": "Some of these results are doubtful; see the notes after them.", "zero_of_the_shifts": "The blank only adds HfO₂ to HfO₂, which should shift nothing, yet its vacuum step lies 0.26 ± 0.05 V from that of the stack with no layer, for an unknown cause. So the zero of these shifts is unsure by about that much, and those from the blank were mostly more negative than the measured ones.", "threshold_shift_of_all_cells_V": {"mean": -0.441, "standard_error": 0.075, "cells": 128, "mean_from_the_stack_with_no_layer": -0.177}, "r2SCAN": {"vacuum_step_hafnia_less_silica_eV": -1.91, "slab_gap_eV": 3.642, "highest_filled_state_shares": {"Si": 0.02, "O": 0.95, "Hf": 0.0, "La": 0.01, "Tm": 0.01}, "lowest_empty_state_shares": {"Si": 0.0, "O": 0.4, "Hf": 0.6, "La": 0.0, "Tm": 0.0}, "threshold_shift_V": -0.111, "largest_force_left_eV_per_angstrom": 0.114, "dopants": {"La": {"effective_coordination_number": 4.95, "oxygen_bond_angstrom": 2.402, "share_of_its_oxygens_on_Si": 0.22, "share_of_its_oxygens_on_Hf": 0.78}, "Tm": {"effective_coordination_number": 5.02, "oxygen_bond_angstrom": 2.182, "share_of_its_oxygens_on_Si": 0.35, "share_of_its_oxygens_on_Hf": 0.65}}, "Si_O_Si_bridges": 44, "oxygens_on_one_Si": 8, "O_O_bonds": 0}, "structure_from_the_learned_potentials": {"cell_angstrom": [10.5, 10.5, 29.0], "elements": "Si O O Si O O Si O O O O O O O O O O O Si Si O Si O O O O Si Si O O Si O O Si Si O Si O Si Si O O O O Si Si O O O O O O O Si Si O O O Si Si Si O O Si O O O Si O O O Si O Hf Hf O Hf O O O Hf O O Hf O O O O O O Hf Hf Hf O O O O Hf O Hf Hf O O Hf Hf O O Hf O Hf Hf O Hf O Hf O Hf O O O O O Hf O O Hf O O O Hf O O O O O O O O O O O Hf O Hf La O Tm O La O La Tm O O O O Tm O O Tm La O O O", "tags": "11011001011100100110111101100100010001010000011110010010001101101000101011122212211221222112121122221112122112222112111122112212112121122122111211111111111111111111", "positions_angstrom": [[3.798, 9.221, 11.309], [3.63, 6.45, 9.858], [6.627, 9.704, 5.33], [0.805, 1.374, 10.905], [6.595, 9.465, 10.225], [6.718, 4.893, 7.524], [4.509, 2.993, 8.237], [5.861, 2.984, 9.147], [7.6, 8.615, 7.621], [0.862, 1.207, 12.493], [6.068, 5.933, 11.141], [7.922, 7.279, 9.758], [5.556, 5.339, 5.186], [1.045, 4.351, 5.847], [3.84, 9.689, 9.754], [8.348, 3.036, 8.187], [1.243, 9.675, 5.461], [7.845, 4.652, 9.962], [10.308, 5.415, 11.965], [0.204, 8.68, 6.237], [4.603, 7.891, 11.672], [6.499, 10.05, 11.773], [3.303, 2.278, 13.165], [0.94, 6.541, 12.314], [4.457, 6.346, 7.306], [6.923, 1.066, 11.953], [4.482, 6.328, 11.291], [7.862, 9.688, 6.406], [9.864, 2.401, 6.15], [0.257, 4.754, 10.523], [4.021, 10.445, 8.346], [7.293, 3.114, 5.738], [2.915, 6.08, 5.213], [0.611, 3.347, 9.777], [3.371, 5.82, 8.369], [4.822, 3.277, 6.657], [7.117, 3.914, 8.767], [0.964, 0.059, 9.979], [1.555, 5.878, 6.103], [7.609, 6.045, 10.719], [3.652, 4.265, 8.786], [3.831, 10.454, 5.226], [1.917, 5.953, 7.684], [3.85, 1.557, 8.436], [6.113, 4.17, 6.185], [1.933, 1.641, 13.647], [9.015, 9.727, 9.528], [10.156, 4.556, 13.34], [4.629, 7.581, 15.704], [1.891, 1.73, 6.079], [5.171, 9.845, 7.365], [1.88, 2.56, 10.496], [8.015, 0.734, 6.895], [0.844, 2.901, 6.583], [0.894, 8.16, 11.983], [9.223, 9.119, 5.728], [2.683, 10.059, 7.511], [0.941, 3.118, 8.197], [0.073, 9.335, 9.397], [7.721, 8.797, 9.258], [2.395, 0.167, 6.024], [9.011, 7.686, 16.163], [0.005, 8.769, 13.159], [8.362, 2.306, 6.716], [0.35, 8.127, 10.437], [4.749, 7.971, 5.307], [0.517, 7.113, 5.845], [4.431, 6.442, 5.692], [2.005, 0.289, 14.579], [0.293, 8.938, 7.844], [10.022, 2.228, 10.331], [5.069, 9.499, 5.766], [10.344, 7.367, 20.129], [6.46, 1.9, 19.691], [6.13, 9.084, 19.642], [3.71, 9.107, 21.994], [4.827, 7.359, 22.283], [6.192, 0.356, 23.755], [2.268, 0.327, 19.678], [3.708, 5.612, 21.995], [4.825, 0.358, 22.28], [9.176, 4.123, 16.106], [10.322, 3.737, 20.039], [7.491, 9.101, 23.384], [3.71, 2.11, 21.993], [7.32, 7.708, 18.842], [8.96, 5.605, 21.995], [6.236, 2.102, 21.797], [8.635, 0.352, 23.806], [7.471, 0.12, 19.56], [6.147, 5.765, 19.558], [2.242, 9.106, 23.388], [1.19, 2.15, 19.68], [3.386, 3.86, 23.807], [2.623, 3.575, 19.552], [5.281, 1.774, 18.034], [8.635, 3.85, 23.805], [4.825, 3.86, 22.281], [8.64, 7.354, 23.812], [7.487, 2.101, 23.381], [9.159, 7.203, 18.109], [5.311, 3.672, 16.342], [4.615, 5.676, 18.332], [2.239, 2.108, 23.383], [1.396, 1.193, 16.271], [0.943, 3.858, 23.757], [8.962, 9.101, 21.994], [0.89, 9.158, 19.701], [2.3, 7.901, 18.872], [10.079, 7.353, 22.286], [10.075, 3.853, 22.282], [0.99, 9.097, 21.804], [7.49, 5.602, 23.384], [10.235, 0.172, 16.176], [3.186, 8.052, 16.985], [3.391, 7.36, 23.814], [9.296, 3.917, 18.131], [2.793, 1.999, 17.534], [5.122, 7.384, 20.263], [10.037, 9.034, 18.243], [6.238, 9.1, 21.8], [6.198, 7.354, 23.757], [3.772, 0.391, 18.378], [4.979, 0.39, 20.163], [6.193, 3.856, 23.755], [2.239, 5.608, 23.387], [2.515, 9.95, 17.011], [0.986, 2.102, 21.799], [5.528, 3.805, 19.962], [6.387, 1.856, 16.082], [6.237, 5.603, 21.799], [4.835, 9.191, 18.068], [0.988, 5.602, 21.801], [1.292, 2.653, 14.843], [10.298, 0.444, 20.128], [3.386, 0.359, 23.805], [8.959, 2.101, 21.991], [6.814, 2.89, 14.331], [0.948, 7.353, 23.762], [0.944, 0.358, 23.756], [7.878, 2.476, 18.36], [4.02, 3.771, 17.845], [2.773, 4.772, 16.647], [10.076, 0.352, 22.282], [1.71, 5.721, 19.57], [6.824, 6.095, 14.594], [0.168, 8.85, 15.208], [0.131, 2.191, 17.897], [0.855, 5.045, 15.467], [5.3, 0.709, 15.022], [6.73, 8.618, 15.138], [9.023, 0.469, 17.993], [0.03, 5.634, 17.858], [7.976, 5.327, 18.713], [3.948, 5.477, 12.528], [8.732, 5.982, 11.908], [5.313, 1.713, 13.153], [6.984, 9.084, 12.975], [2.32, 8.979, 11.911], [8.141, 4.522, 14.278], [4.704, 5.422, 14.736], [4.779, 10.305, 12.05], [1.647, 7.436, 15.868], [7.488, 0.241, 16.544]]}, "structure_after_r2SCAN": {"cell_angstrom": [10.5, 10.5, 29.0], "elements": "Si O O Si O O Si O O O O O O O O O O O Si Si O Si O O O O Si Si O O Si O O Si Si O Si O Si Si O O O O Si Si O O O O O O O Si Si O O O Si Si Si O O Si O O O Si O O O Si O Hf Hf O Hf O O O Hf O O Hf O O O O O O Hf Hf Hf O O O O Hf O Hf Hf O O Hf Hf O O Hf O Hf Hf O Hf O Hf O Hf O O O O O Hf O O Hf O O O Hf O O O O O O O O O O O Hf O Hf La O Tm O La O La Tm O O O O Tm O O Tm La O O O", "tags": "11011001011100100110111101100100010001010000011110010010001101101000101011122212211221222112121122221112122112222112111122112212112121122122111211111111111111111111", "positions_angstrom": [[3.869, 9.291, 11.331], [3.701, 6.478, 9.828], [6.627, 9.704, 5.33], [0.751, 1.509, 10.837], [6.579, 9.371, 10.128], [6.718, 4.893, 7.524], [4.509, 2.993, 8.237], [5.858, 2.991, 9.157], [7.6, 8.615, 7.621], [0.82, 1.24, 12.407], [6.197, 6.206, 11.109], [8.156, 7.291, 9.698], [5.556, 5.339, 5.186], [1.045, 4.351, 5.847], [3.882, 9.702, 9.761], [8.348, 3.036, 8.187], [1.243, 9.675, 5.461], [7.804, 4.665, 9.986], [10.548, 5.557, 11.772], [0.204, 8.68, 6.237], [4.457, 7.872, 11.782], [6.622, 10.033, 11.645], [3.429, 2.04, 12.541], [1.138, 6.705, 12.184], [4.457, 6.346, 7.306], [7.085, 1.046, 11.729], [4.559, 6.356, 11.244], [7.862, 9.688, 6.406], [9.864, 2.401, 6.15], [0.396, 4.985, 10.28], [4.021, 10.445, 8.346], [7.293, 3.114, 5.738], [2.915, 6.08, 5.213], [0.636, 3.479, 9.73], [3.371, 5.82, 8.369], [4.822, 3.277, 6.657], [7.117, 3.914, 8.767], [0.902, 0.247, 9.838], [1.555, 5.878, 6.103], [7.732, 6.112, 10.678], [3.652, 4.265, 8.786], [3.831, 10.454, 5.226], [1.917, 5.953, 7.684], [3.85, 1.557, 8.436], [6.113, 4.17, 6.185], [2.129, 1.625, 13.312], [9.0, 9.807, 9.491], [10.554, 4.59, 13.056], [5.147, 7.786, 15.459], [1.891, 1.73, 6.079], [5.171, 9.845, 7.365], [1.858, 2.679, 10.474], [8.015, 0.734, 6.895], [0.844, 2.901, 6.583], [0.983, 8.337, 11.925], [9.223, 9.119, 5.728], [2.683, 10.059, 7.511], [0.941, 3.118, 8.197], [0.065, 9.456, 9.35], [7.778, 8.786, 9.224], [2.395, 0.167, 6.024], [9.513, 7.846, 15.872], [0.082, 8.845, 13.13], [8.362, 2.306, 6.716], [0.406, 8.289, 10.408], [4.749, 7.971, 5.307], [0.517, 7.113, 5.845], [4.431, 6.442, 5.692], [2.241, 0.337, 14.325], [0.293, 8.938, 7.844], [9.993, 2.455, 10.35], [5.069, 9.499, 5.766], [10.762, 7.652, 19.73], [6.881, 2.16, 19.296], [6.582, 9.345, 19.234], [4.161, 9.377, 21.587], [5.279, 7.628, 21.876], [6.644, 0.626, 23.348], [2.718, 0.573, 19.391], [4.16, 5.882, 21.587], [5.276, 0.627, 21.873], [9.631, 4.333, 15.756], [10.788, 4.004, 19.656], [7.942, 9.371, 22.976], [4.161, 2.379, 21.585], [7.722, 7.976, 18.356], [9.412, 5.874, 21.588], [6.688, 2.371, 21.39], [9.086, 0.621, 23.398], [7.89, 0.382, 19.184], [6.539, 6.034, 19.131], [2.694, 9.376, 22.98], [1.66, 2.42, 19.28], [3.837, 4.129, 23.4], [3.092, 3.866, 19.273], [5.646, 2.04, 17.682], [9.086, 4.12, 23.397], [5.276, 4.13, 21.873], [9.091, 7.623, 23.404], [7.939, 2.371, 22.974], [9.618, 7.43, 17.808], [5.922, 4.054, 16.205], [4.879, 5.97, 18.022], [2.691, 2.378, 22.976], [1.794, 1.461, 15.979], [1.395, 4.128, 23.349], [9.413, 9.371, 21.587], [1.337, 9.44, 19.291], [2.78, 8.172, 18.568], [10.53, 7.623, 21.879], [10.526, 4.123, 21.874], [1.442, 9.366, 21.396], [7.942, 5.872, 22.976], [10.601, 0.515, 15.846], [3.693, 8.288, 16.692], [3.843, 7.63, 23.406], [9.732, 4.181, 17.766], [3.124, 2.25, 17.353], [5.586, 7.657, 19.865], [10.512, 9.294, 17.81], [6.69, 9.369, 21.392], [6.649, 7.623, 23.35], [4.176, 0.626, 18.049], [5.41, 0.637, 19.776], [6.645, 4.126, 23.348], [2.691, 5.878, 22.979], [2.868, 10.175, 16.722], [1.438, 2.371, 21.392], [5.952, 4.08, 19.547], [6.691, 2.135, 15.709], [6.689, 5.873, 21.391], [5.274, 9.466, 17.691], [1.439, 5.872, 21.394], [1.771, 2.789, 14.484], [10.732, 0.716, 19.71], [3.837, 0.629, 23.398], [9.411, 2.37, 21.584], [7.044, 3.153, 13.94], [1.4, 7.622, 23.355], [1.396, 0.628, 23.349], [8.315, 2.746, 18.039], [4.447, 3.992, 17.551], [3.225, 4.849, 16.228], [10.527, 0.622, 21.874], [2.171, 5.979, 19.182], [7.291, 6.274, 14.365], [0.716, 9.137, 15.074], [0.546, 2.462, 17.532], [1.304, 5.298, 15.074], [5.329, 1.236, 14.781], [7.345, 8.622, 14.895], [9.413, 0.757, 17.611], [0.484, 5.871, 17.495], [8.412, 5.595, 18.367], [4.164, 5.331, 12.408], [8.914, 5.992, 11.834], [5.496, 1.951, 12.771], [7.239, 9.04, 12.73], [2.354, 9.227, 11.885], [8.525, 4.657, 13.948], [5.149, 5.631, 14.544], [4.962, 10.293, 12.017], [2.186, 7.601, 15.585], [7.813, 0.542, 16.162]]}, "notes_on_the_results": {"known_limit": "Where our DFT code holds a lanthanide's 4f shell in the core, it uses pslibrary's PAW files with an added f projector. That projector was set by agreement with VASP, so a repeat in VASP isn't wholly independent. "}, "run_times": ["melt and quench of 2 cells with the learned potential PET-MAD, 64 runs (164 atoms): 2,121 to 5,505 s each on 4 vCPUs (AMD EPYC, Intel Xeon).", "r²SCAN relaxation in our DFT code, 128 runs (164 atoms): 119 to 1,366 s each on 16 vCPUs (AMD EPYC, Intel Xeon).", "HSE06 single point in our DFT code, 4 runs (164 atoms): 464 to 1,400 s each on 16 vCPUs (AMD EPYC, Intel Xeon)."]}